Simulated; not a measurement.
{"material": "Sr(001) on SnO₂(100) (rutile structure)", "family": "metal films on ceramics with which they would react", "design": {"metal": "Sr(001)", "substrate": "SnO2(100)"}, "interface": "Sr(001) on SnO₂(100) (rutile structure)", "metal_structure": "fcc", "model": "A clean film on a clean face, at 0 K. It is strained to a common cell with at least six of its atoms to a layer, and never to a smaller one or a multiple of that, even where the two lattices match, so it usually meets the face at many different sites. The work of adhesion is the work to part them, or twice the metal's surface energy if that is less. The contact angle follows from it by the Young–Dupré equation.", "method": "r²SCAN+rVV10 with PAW at 450 eV, in the DFT code. The learned potential PET-MAD searched for the face's reconstruction and the film's placing, and DFT relaxed the lowest that it found, with the ceramic's lower half held and the film's outer layers rigid. There is no dipole correction. Each material's crystal and surface energy, and an insulator's band edges, were calculated once beforehand, and aren't among this design's timed runs.", "check_against_measurements": {"summary": "This method failed its check. On 45 pairs that would react, changes in the work of adhesion were 1.3 J/m² from those of liquid drops, mostly read at second hand, where 0.45 was allowed and predicting none gives 0.94. Under half of the large changes had the right sign. The drops' works were divided by 0.78, for temperature. A real drop lies on the products of its reaction, while this film lies on the unreacted crystal. The angle was not scored, and the height and any barrier are unchecked.", "properties": {}}, "warnings": ["A barrier below about 1 eV may be no barrier at all, since r²SCAN's Fermi level stops near its own conduction edge, which lies up to 0.8 eV below HSE06's."], "caution": "Some of these results are doubtful; see the notes after them.", "work_of_adhesion_J_per_m2": 0.84, "work_to_part_J_per_m2": 2.62, "work_to_part_before_sides_relax_J_per_m2": 5.59, "work_to_part_by_PET_MAD_J_per_m2": 2.48, "given_back_as_sides_relax_J_per_m2": {"film": 0.25, "ceramic": 2.72}, "contact_angle_degrees": 0, "metal_surface_energy_J_per_m2": 0.42, "ceramic_surface_energy_mean_of_both_faces_J_per_m2": 1.69, "first_layer_above_highest_ceramic_atom_angstrom": 0.82, "first_layer_to_nearest_ceramic_atom": {"Sr–O": {"least_angstrom": 2.2, "mean_angstrom": 2.29, "film_atoms": 7, "film_atoms_near_the_least": 7, "near_means_within_angstrom": 0.35}, "Sr–Sn": {"least_angstrom": 3.18, "mean_angstrom": 3.35, "film_atoms": 7, "film_atoms_near_the_least": 7, "near_means_within_angstrom": 0.35}}, "in_the_top_angstrom_of_a_cell_of_the_bare_face": "1 O", "area_angstrom2": 121.4, "film_principal_strains": [-0.0008, -0.0566], "angle_as_laid_between_film_shortest_in_plane_bond_and_face_shortest_repeat_degrees": 9.4, "k_mesh": [5, 1, 1], "electron_barrier_with_HSE06_edges_eV": -0.84, "ceramic_HSE06_gap_on_its_mesh_eV": 2.92, "barrier_range_over_the_middle_atoms_eV": 1.04, "barrier_definition": "The bulk's HSE06 conduction edge, lined up on the electrostatic potential at the slab's middle atoms, less the slab's r²SCAN+rVV10 Fermi level. The range is the span of those atoms' line-ups. That span is between single sites of a thin, relaxed slab, and isn't the mean's error. In 173 test designs the innermost atoms alone moved the mean by at most about 0.25 eV.", "bulk_HSE06_and_r2SCAN_edges_seconds_on_16_CPUs": 33, "structure_relaxed_by_PET_MAD": {"cell_angstrom": [[-4.746, 3.197, 0.0], [-9.492, -19.185, 0.0], [0.0, 0.0, 31.724]], "elements": ["O", "O", "O", "O", "O", "O", "O", "O", "Sn", "Sn", "Sn", "Sn", "Sn", "Sn", "Sn", "Sn", "O", "O", "O", "O", "O", "O", "O", "O", "O", "O", "O", "O", "O", "O", "O", "O", "Sn", "Sn", "Sn", "Sn", "Sn", "Sn", "Sn", "Sn", "O", "O", "O", "O", "O", "O", "O", "O", "O", "O", "O", "O", "O", "O", "O", "O", "Sn", "Sn", "Sn", "Sn", "Sn", "Sn", "Sn", "Sn", "O", "O", "O", "O", "O", "O", "O", "O", "O", "O", "O", "O", "O", "O", "O", "O", "Sn", "Sn", "Sn", "Sn", "Sn", "Sn", "Sn", "Sn", "O", "O", "O", "O", "O", "O", "O", "O", "Sr", "Sr", "Sr", "Sr", "Sr", "Sr", "Sr", "Sr", "Sr", "Sr", "Sr", "Sr", "Sr", "Sr", "Sr", "Sr", "Sr", "Sr", "Sr", "Sr", "Sr", "Sr", "Sr", "Sr", "Sr", "Sr", "Sr", "Sr"], "positions_angstrom": [[-8.82, -17.586, 5.5], [-8.82, -14.388, 5.5], [-8.82, -7.993, 5.5], [-8.82, -11.191, 5.5], [-4.074, -7.993, 5.5], [-4.074, -4.796, 5.5], [-4.074, 1.599, 5.5], [-4.074, -1.598, 5.5], [-9.429, -15.987, 6.531], [-9.429, -12.789, 6.531], [-9.429, -6.394, 6.531], [-9.429, -9.592, 6.531], [-4.683, -6.394, 6.531], [-4.683, -3.197, 6.531], [-14.175, -15.987, 6.531], [-4.683, 0.0, 6.531], [-10.537, -14.388, 7.392], [-10.537, -11.191, 7.392], [-5.791, -7.993, 7.392], [-5.791, -11.191, 7.392], [-5.791, -4.796, 7.392], [-5.791, -1.598, 7.392], [-10.537, -17.586, 7.392], [-1.045, -1.598, 7.392], [-12.835, -15.987, 8.046], [-8.089, -15.987, 8.046], [-8.089, -9.592, 8.046], [-8.089, -12.79, 8.046], [-8.089, -6.395, 8.046], [-3.343, -6.395, 8.046], [-3.343, 0.0, 8.046], [-3.343, -3.197, 8.046], [-11.866, -14.388, 8.936], [-7.12, -14.388, 8.936], [-7.12, -7.994, 8.936], [-7.12, -11.191, 8.936], [-7.12, -4.796, 8.936], [-2.374, -4.796, 8.936], [-2.374, 1.599, 8.936], [-2.374, -1.599, 8.936], [-10.943, -15.987, 9.857], [-10.943, -12.79, 9.857], [-6.197, -9.592, 9.857], [-10.943, -9.592, 9.857], [-6.197, -6.395, 9.857], [-6.197, -3.197, 9.857], [-1.451, 0.0, 9.857], [-6.197, 0.0, 9.857], [-13.267, -14.388, 10.506], [-8.54, -14.386, 10.482], [-8.523, -7.996, 10.491], [-8.497, -11.188, 10.501], [-8.558, -4.802, 10.429], [-3.791, -4.75, 10.462], [-3.764, 1.584, 10.48], [-3.78, -1.614, 10.494], [-9.51, -15.981, 11.329], [-9.495, -12.787, 11.307], [-4.759, -9.57, 11.318], [-9.511, -9.593, 11.274], [-4.739, -6.374, 11.256], [-4.798, -3.179, 11.353], [-0.022, -0.024, 11.274], [-4.759, -0.039, 11.332], [-10.442, -14.352, 12.326], [-10.446, -11.192, 12.217], [-5.704, -7.934, 12.241], [-5.719, -11.214, 12.224], [-5.622, -4.819, 12.298], [-5.745, -1.596, 12.333], [-10.411, -17.599, 12.315], [-0.93, -1.626, 12.215], [-13.013, -16.018, 12.95], [-8.076, -15.934, 12.874], [-8.342, -9.591, 13.028], [-8.099, -12.769, 12.936], [-8.068, -6.394, 12.816], [-3.258, -6.45, 12.715], [-3.302, -0.004, 12.88], [-3.395, -3.163, 12.966], [-11.999, -14.429, 13.667], [-11.777, -11.164, 13.743], [-7.182, -8.027, 13.651], [-7.127, -11.095, 13.656], [-7.113, -4.792, 13.73], [-7.38, -1.645, 13.774], [-11.896, -17.541, 13.693], [-2.222, -1.622, 13.747], [-10.985, -15.922, 14.67], [-12.795, -14.032, 15.435], [-6.047, -9.513, 14.411], [-7.314, -11.661, 15.563], [-7.686, -7.445, 15.501], [-8.71, -2.169, 15.272], [-3.071, 1.182, 15.504], [-1.326, -4.344, 15.206], [-9.953, -7.212, 16.394], [-10.657, -2.966, 16.438], [-13.921, -12.218, 16.178], [-14.138, -8.098, 16.531], [-18.225, -16.754, 16.266], [-17.677, -12.834, 16.684], [-21.518, -17.906, 17.089], [-12.659, -5.496, 19.923], [-8.655, -4.588, 20.075], [-16.118, -10.442, 19.934], [-12.015, -9.602, 19.891], [-19.636, -15.374, 20.092], [-15.52, -14.52, 20.001], [-18.931, -19.514, 20.178], [-10.406, -7.001, 23.191], [-11.084, -2.89, 23.191], [-13.796, -12.026, 23.191], [-14.474, -7.914, 23.191], [-17.186, -17.05, 23.191], [-17.864, -12.939, 23.191], [-21.254, -17.964, 23.191], [-12.779, -5.402, 26.224], [-8.711, -4.489, 26.224], [-16.169, -10.427, 26.224], [-12.101, -9.513, 26.224], [-19.559, -15.451, 26.224], [-15.491, -14.538, 26.224], [-18.881, -19.562, 26.224]]}, "structure_relaxed_by_DFT": {"cell_angstrom": [[-4.746, 3.197, 0.0], [-9.492, -19.185, 0.0], [0.0, 0.0, 31.724]], "elements": ["O", "O", "O", "O", "O", "O", "O", "O", "Sn", "Sn", "Sn", "Sn", "Sn", "Sn", "Sn", "Sn", "O", "O", "O", "O", "O", "O", "O", "O", "O", "O", "O", "O", "O", "O", "O", "O", "Sn", "Sn", "Sn", "Sn", "Sn", "Sn", "Sn", "Sn", "O", "O", "O", "O", "O", "O", "O", "O", "O", "O", "O", "O", "O", "O", "O", "O", "Sn", "Sn", "Sn", "Sn", "Sn", "Sn", "Sn", "Sn", "O", "O", "O", "O", "O", "O", "O", "O", "O", "O", "O", "O", "O", "O", "O", "O", "Sn", "Sn", "Sn", "Sn", "Sn", "Sn", "Sn", "Sn", "O", "O", "O", "O", "O", "O", "O", "O", "Sr", "Sr", "Sr", "Sr", "Sr", "Sr", "Sr", "Sr", "Sr", "Sr", "Sr", "Sr", "Sr", "Sr", "Sr", "Sr", "Sr", "Sr", "Sr", "Sr", "Sr", "Sr", "Sr", "Sr", "Sr", "Sr", "Sr", "Sr"], "positions_angstrom": [[-8.82, -17.586, 5.5], [-8.82, -14.388, 5.5], [-8.82, -7.993, 5.5], [-8.82, -11.191, 5.5], [-4.074, -7.993, 5.5], [-4.074, -4.796, 5.5], [-4.074, 1.599, 5.5], [-4.074, -1.598, 5.5], [-9.429, -15.987, 6.531], [-9.429, -12.789, 6.531], [-9.429, -6.394, 6.531], [-9.429, -9.592, 6.531], [-4.683, -6.394, 6.531], [-4.683, -3.197, 6.531], [-14.175, -15.987, 6.531], [-4.683, 0.0, 6.531], [-10.537, -14.388, 7.392], [-10.537, -11.191, 7.392], [-5.791, -7.993, 7.392], [-5.791, -11.191, 7.392], [-5.791, -4.796, 7.392], [-5.791, -1.598, 7.392], [-10.537, -17.586, 7.392], [-1.045, -1.598, 7.392], [-12.835, -15.987, 8.046], [-8.089, -15.987, 8.046], [-8.089, -9.592, 8.046], [-8.089, -12.79, 8.046], [-8.089, -6.395, 8.046], [-3.343, -6.395, 8.046], [-3.343, 0.0, 8.046], [-3.343, -3.197, 8.046], [-11.866, -14.388, 8.936], [-7.12, -14.388, 8.936], [-7.12, -7.994, 8.936], [-7.12, -11.191, 8.936], [-7.12, -4.796, 8.936], [-2.374, -4.796, 8.936], [-2.374, 1.599, 8.936], [-2.374, -1.599, 8.936], [-10.943, -15.987, 9.857], [-10.943, -12.79, 9.857], [-6.197, -9.592, 9.857], [-10.943, -9.592, 9.857], [-6.197, -6.395, 9.857], [-6.197, -3.197, 9.857], [-1.451, 0.0, 9.857], [-6.197, 0.0, 9.857], [-13.325, -14.351, 10.415], [-8.519, -14.392, 10.445], [-8.534, -8.016, 10.451], [-8.522, -11.208, 10.46], [-8.561, -4.805, 10.4], [-3.811, -4.755, 10.418], [-3.807, 1.611, 10.422], [-3.818, -1.63, 10.422], [-9.511, -15.976, 11.379], [-9.521, -12.831, 11.324], [-4.746, -9.592, 11.31], [-9.518, -9.625, 11.276], [-4.728, -6.377, 11.254], [-4.792, -3.172, 11.35], [0.025, 0.043, 11.317], [-4.74, -0.026, 11.294], [-10.482, -14.393, 12.214], [-10.467, -11.202, 12.204], [-5.666, -7.94, 12.24], [-5.705, -11.22, 12.208], [-5.618, -4.816, 12.279], [-5.726, -1.586, 12.31], [-10.488, -17.6, 12.281], [-0.834, -1.618, 12.259], [-12.9, -15.847, 12.907], [-8.2, -15.961, 12.973], [-8.304, -9.598, 12.987], [-8.123, -12.742, 12.895], [-8.02, -6.416, 12.757], [-3.24, -6.437, 12.699], [-3.212, -0.041, 12.683], [-3.337, -3.177, 12.894], [-11.702, -14.288, 14.073], [-11.856, -11.206, 13.715], [-7.152, -8.051, 13.647], [-7.112, -11.129, 13.645], [-7.125, -4.805, 13.696], [-7.378, -1.643, 13.779], [-12.041, -17.503, 13.609], [-2.255, -1.58, 13.67], [-11.144, -16.223, 14.881], [-13.086, -14.346, 15.628], [-6.017, -9.539, 14.384], [-7.341, -11.635, 15.549], [-7.649, -7.382, 15.442], [-8.763, -2.083, 15.226], [-3.492, 0.967, 15.222], [-1.272, -4.638, 15.206], [-9.944, -7.288, 16.346], [-10.676, -2.921, 16.449], [-14.044, -12.428, 16.143], [-14.285, -8.462, 16.26], [-18.24, -16.971, 16.265], [-17.851, -13.157, 16.625], [-21.538, -18.086, 17.06], [-12.725, -5.637, 19.967], [-8.71, -4.725, 20.081], [-16.131, -10.592, 19.926], [-12.046, -9.726, 19.872], [-19.65, -15.576, 20.137], [-15.537, -14.704, 20.09], [-18.958, -19.692, 20.191], [-10.416, -7.173, 23.235], [-11.094, -3.062, 23.235], [-13.806, -12.198, 23.235], [-14.484, -8.087, 23.235], [-17.196, -17.222, 23.235], [-17.874, -13.111, 23.235], [-21.264, -18.136, 23.235], [-12.789, -5.574, 26.268], [-8.721, -4.661, 26.268], [-16.179, -10.599, 26.268], [-12.111, -9.685, 26.268], [-19.569, -15.623, 26.268], [-15.501, -14.71, 26.268], [-18.891, -19.734, 26.268]]}, "work_of_adhesion_is_capped": "The calculated work to part is larger than the metal's own work of cohesion, so the work of adhesion is the latter. The work to part is the interface's, and a margin of under about 0.1 J/m² doesn't settle which would break first.", "notes_on_the_results": {"known_limit": "The work to part is the strained film's, while the metal's surface energy is the unstrained one. The contact angle, the cap on the work of adhesion and any interface energy therefore mix the two, and may be biased where the strain changes the film's area by over 5%, as it does in this cell. The size of that bias wasn't calculated. The size of a negative barrier is unsure. Such a value says only that this method finds no barrier, with r²SCAN+rVV10's Fermi level above even HSE06's bulk conduction edge. Electrons can then enter the ceramic and bend its bands over 1 to 3 nm, so the value depends on the depth at which it's read, which here is the middle of a thin slab. On TiO₂ and titanates, and less so on NaTaO₃ and WO₃, a negative value may come more from the line-up than from bending, as it depends on which atoms place the edge. Which atoms place the edge correctly wasn't established.", "warnings": ["The first layer's atoms have moved sideways against one another by 0.5 Å in rms, so that layer has turned or rearranged under the rest of the film, and the results are for that structure. In PET-MAD this placing takes 2.48 J/m² to part, against a median of 2.15 for all 16.", "The ceramic's top, from which the height is taken, is at its highest O, and 0.87 Å above the bare face's. Of the atoms in its outer 1 Å, 7 of 8 O have risen by 0.13 to 0.88 Å, 1 of 2 Sn has risen by 0.36 Å and 1 of 8 O has sunk by 0.36 Å. The rest have kept their heights within 0.1 Å.", "By PET-MAD's energies of known phases, these two would react, by 1.34 eV an atom. This is their contact before any new phase has grown."]}, "run_times": ["search of a film's placings with PET-MAD (124 atoms): 168 s on 16 vCPUs (Intel Xeon).", "r²SCAN+rVV10 relaxation of a slab, 6 runs (28 to 124 atoms): 38 to 1,689 s each on 16 vCPUs (Intel Xeon).", "r²SCAN+rVV10 levels of a slab (124 atoms): 56 s on 16 vCPUs (Intel Xeon)."]}